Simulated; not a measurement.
{"formula": "Li2PdP2O7", "space_group": "Imma", "property": "band gap", "method": {"name": "HSE06, without phonons or spin–orbit coupling, but for the values that name the coupling", "program": "dft", "known_error": "We have no test on such crystals, and in our tests on nine compounds of Pd, Pt or Ir without moments, none an oxide, fluoride or chloride, HSE06 missed the measured gap by 0.3 eV on average, either way."}, "notes": ["If this gap lies between the filled and the empty d levels of Pd, excitations within that shell can absorb light far below it.", "Coordinates of k are in the reciprocal axes of the conventional cell."], "structure": {"cell": {"a": 6.389, "b": 13.036, "c": 7.177}, "sites": [["Li", "8g", 0.25, 0.0212, 0.25], ["Pd", "4c", 0.25, 0.25, 0.25], ["P", "8h", 0, 0.1399, 0.5549], ["O", "4e", 0, 0.25, 0.6554], ["O", "8h", 0, 0.0585, 0.7018], ["O", "16j", 0.2003, 0.1352, 0.4351]], "relaxed_in": "r²SCAN", "starting_structure": "a calculated one from the Materials Project"}, "values": {"band_gap_eV": 2.96, "gap_type": "indirect, but nearly direct", "valence_top_at": "zone-boundary point k = (0, 1, 0)", "conduction_bottom_at": "zone-boundary point k = (0, 0.5, 0.5)", "least_direct_gap_eV": 2.97, "least_direct_gap_at": "zone-boundary point k = (0, 0.5, 0.5)", "band_gap_with_spin_orbit_eV": 2.95}, "ground_state": {"method": "r²SCAN", "program": "dft", "energy_above_hull_meV_per_atom": 7, "band_gap_eV": 1.3, "magnetic_order": "none"}, "notes_on_the_results": {"notes": ["The gap with spin–orbit coupling is HSE06's, less the 0.01 eV that the coupling takes from the gap in r²SCAN on this structure.", "The remaining notes are on the crystal's structure and ground state.", "The crystal lies 7 meV per atom above another structure of this formula, one built by analogy with a form of Na₂PdP₂O₇, in space group Imma too but with its atoms arranged differently."]}, "run_times": {"this_property": ["HSE06 single point with band energies (24 atoms, 48 k-points, bands at 2 k-points): 39 s on 16 vCPUs (AMD EPYC).", "r²SCAN+SOC single point with band energies (24 atoms, 32 k-points, with a search for the band edges over many further k-points): 19 s on 16 vCPUs (AMD EPYC).", "Together these used 15 vCPU-minutes.", "Of these, the runs added for a study of the band edges with spin–orbit coupling (methods run: r²SCAN+SOC) used 5.1 vCPU-minutes.", "A calculation may also rest on runs that weren't added for it."]}}